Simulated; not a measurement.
{"formula": "Nb2Pd3Se8", "space_group": "Pbam", "property": "elastic stiffness", "method": {"name": "r²SCAN, from the stresses under strains of about 1% with the atoms relaxed, at 0 K", "program": "dft", "known_error": "In our tests of r²SCAN on semiconductors and insulators without moments, the bulk modulus was typically 6% from the measured one (167 crystals), and the shear modulus 4%, mostly too high (57)."}, "notes": ["The constants are the independent ones, in Voigt's notation, with x along a and y in the plane of a and b.", "The first three moduli are a polycrystal's, as Hill's means of Reuss's and Voigt's bounds, and they give the sound speeds and the Debye temperature. The hydrostatic bulk modulus is a single crystal's, in the limit of zero pressure. The minimum conductivity is Cahill's estimate of what vibrations alone would carry in the same solid fully disordered, at high temperature, and isn't the crystal's.", "An elastically stable crystal can still have unstable vibrations."], "caution": "Some of these results are doubtful; see the notes after them.", "values": {"bulk_modulus_GPa": 25.1, "shear_modulus_GPa": 17.3, "young_modulus_GPa": 42.2, "poisson_ratio": 0.22, "elastically_stable": true, "elastic_constants_GPa": {"C11": 28.0, "C12": 13.0, "C13": 9.4, "C22": 44.9, "C23": 11.9, "C33": 115, "C44": 9.5, "C55": 13.0, "C66": 26.5}, "density_g_per_cm3": 6.19, "hydrostatic_bulk_modulus_GPa": 21.8, "bulk_modulus_bounds_GPa": [21.8, 28.5], "shear_modulus_bounds_GPa": [14.6, 20.0], "universal_anisotropy_index": 2.2, "bulk_over_shear_modulus": 1.45, "young_moduli_along_x_y_z_GPa": [23.9, 38.4, 110], "linear_compressibilities_along_x_y_z_per_TPa": [28.1, 12.8, 5.08], "longitudinal_sound_speed_km_per_s": 2.79, "transverse_sound_speed_km_per_s": 1.67, "mean_sound_speed_km_per_s": 1.85, "debye_temperature_K": 192, "minimum_lattice_thermal_conductivity_W_per_m_K": 0.42}, "structure": {"cell": {"a": 11.029, "b": 15.384, "c": 3.592}, "sites": [["Pd", "2a", 0, 0, 0], ["Pd", "4g", 0.1398, 0.2776, 0], ["Nb", "4h", 0.2, 0.8776, 0.5], ["Se", "4g", 0.0316, 0.8427, 0], ["Se", "4g", 0.2227, 0.0011, 0], ["Se", "4h", 0.0672, 0.3756, 0.5], ["Se", "4h", 0.2341, 0.7131, 0.5]], "relaxed_in": "r²SCAN", "starting_structure": "a calculated one from the Materials Project"}, "ground_state": {"method": "r²SCAN", "program": "dft", "energy_above_hull_meV_per_atom": 0, "magnetic_order": "none"}, "notes_on_the_results": {"notes": ["The crystal is so anisotropic that its polycrystal's shear modulus, and what follows from that, is only a rough guide.", "The remaining notes are on the crystal's structure and ground state.", "At its size, the gap in r²SCAN is typically 20 to 40% too narrow, by our tests, and can be under half the real one."]}, "run_times": {"this_property": ["r²SCAN relaxation in a fixed cell for the elastic constants, 7 runs (26 atoms, 96 k-points): from 53 s (4 steps) to 1.9 min (5 steps) on 16 vCPUs (AMD EPYC), summing to 10 min.", "r²SCAN single point for the elastic constants (26 atoms, 96 k-points): 18 s on 16 vCPUs (AMD EPYC).", "Together these used 2.9 vCPU-hours."]}}